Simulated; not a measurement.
{"formula": "CaRhO3", "space_group": "P2_1/m", "property": "Bader charges", "method": {"name": "r²SCAN, with Bader's analysis of the density", "program": "our DFT code", "known_error": "In our tests on over 100 crystals, our DFT code's and VASP's mean charges of an element differed by 0.01 e in the median, and by about 0.3 e at most, in perchlorates, where our DFT code's match a calculation with all the electrons."}, "notes": ["Sites are numbered by element in the order of the structure's list, and are given only where an element's atoms differ by 0.05 e or more.", "A Bader charge is not an oxidation state: in a salt it's usually smaller, and in an alloy it also counts how the atoms share the space.", "Our own script averages the atoms' charges, and gives any maximum of the density on a bond between two like atoms of a non-metal or metalloid to those atoms.", "Electrons between the atoms, as in an electride, count as an atom's unless the density has a maximum there.", "The remaining notes are on the crystal's structure and ground state.", "Without a U, r²SCAN can turn an insulating oxide or halide with moments into a metal.", "r²SCAN can give a metal moments that are too large, or that the real one lacks, and can choose the wrong order."], "caution": "The crystal's structure or ground state is in some doubt; see the notes after the results.", "structure": {"cell": {"a": 8.851, "b": 3.125, "c": 12.462, "beta": 104.01}, "sites": [["Ca", "2e", 0.0067, 0.25, 0.3502], ["Ca", "2e", 0.331, 0.25, 0.053], ["Ca", "2e", 0.3852, 0.25, 0.3331], ["Rh", "2e", 0.3549, 0.25, 0.8067], ["Rh", "2e", 0.7292, 0.25, 0.4562], ["Rh", "2e", 0.9993, 0.25, 0.8919], ["O", "2e", 0.1251, 0.25, 0.7853], ["O", "2e", 0.1243, 0.25, 0.18], ["O", "2e", 0.1278, 0.25, 0.5478], ["O", "2e", 0.4138, 0.25, 0.5503], ["O", "2e", 0.5799, 0.25, 0.8087], ["O", "2e", 0.6082, 0.25, 0.0857], ["O", "2e", 0.6726, 0.25, 0.294], ["O", "2e", 0.7871, 0.25, 0.6176], ["O", "2e", 0.883, 0.25, 0.0145]], "relaxed_in": "r²SCAN", "starting_structure": "a calculated one from the Materials Project"}, "values": {"mean_charges_e": {"Ca": 1.59, "Rh": 1.57, "O": -1.05}, "charges_of_unlike_sites_e": {"Rh1": 1.59, "Rh2": 1.59, "Rh3": 1.53, "O1": -0.99, "O2": -0.98, "O3": -1.05, "O4": -0.99, "O5": -1.21, "O6": -1.08, "O7": -0.94, "O8": -1.2, "O9": -1.04}, "mean_basin_volumes_Å3": {"Ca": 10.9, "Rh": 11.0, "O": 11.3}}, "ground_state": {"method": "r²SCAN", "program": "our DFT code", "energy_above_hull_meV_per_atom": 0, "magnetic_order": "ferromagnetic", "kind_of_order_is_decided_in_this_method": false}, "notes_on_the_results": {"notes": ["The remaining notes are on the crystal's structure and ground state.", "The magnetic order is undecided, since the lowest states are too close to rank with confidence.", "The ground state leaves out spin–orbit coupling, which is strong on Rh, and can change or remove the moments, and with them the order and any gap."]}, "run_times": {"this_property": ["Our DFT code, r²SCAN single point with Bader charges (30 atoms, 264 k-points, spin-polarised): 1.7 min on 16 vCPUs (AMD EPYC)."]}}